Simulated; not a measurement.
{"formula": "Ba2Pt4Ga3Si", "space_group": "P-4m2", "property": "optical response and colour of a metal", "method": {"name": "r²SCAN", "program": "dft", "known_error": "In our tests on 21 metals, its reflectance near 633 nm missed the measured one by 4 percentage points in the median, but by 19 to 28 in copper, TiN and AuAl₂, and in an earlier test by 38 in VN."}, "notes": ["The spectrum is that of independent particles, without local fields or spin–orbit coupling. The free electrons' damping isn't calculated, but taken as 0.1 eV. The transitions between bands are smeared by 0.1 eV, and their lifetimes, which would smooth peaks and dips, are left out.", "A reflectance is a flat surface's at normal incidence, and the colour is that of its mirror reflection in daylight. They and ε are means over polarisations. The film is free-standing and has that mean ε, and the sunlight is AM1.5G. The sphere is far smaller than the wavelength, and a value for a range is a mean over photon energy.", "The lowest plasmon is taken as the first energy at which ε₁ rises through zero with an ε₂ under 2, or under 5 if that zero is sharp. The strongest peak of energy loss can lie far higher. Over 8 eV ε₁ often grazes zero, so the plasmon can be many eV wide, and another zero could have counted. Its energy hasn't been tested against measurement."], "values": {"unscreened_plasma_energy_of_free_electrons_eV": 4.16, "least_unscreened_plasma_energy_over_polarisations_eV": 2.11, "polarisation_of_plasmon_and_onset": "across c", "lowest_plasmon_eV": 12.11, "interband_onset_eV": null, "reflectance_percent": {"450 nm": 44, "550 nm": 63, "633 nm": 65, "650 nm": 65}, "permittivity_at_633_nm": {"ε1": -9.5, "ε2": 15}, "interband_ε2": {"0.5 eV": 70, "0.75 eV": 36, "1 eV": 41, "1.25 eV": 30, "1.5 eV": 21, "2 eV": 14, "3 eV": 7.9, "5 eV": 5.9}, "plasmonic_quality_−ε1/ε2_at_633_nm": 0.63, "colour_CIELAB": {"L*": 82, "a*": -3, "b*": 16, "C*": 16}, "sunlight_absorbed_by_an_opaque_piece_percent": 37, "daylight_through_a_10_nm_film_percent": 35, "width_of_hyperbolic_range_eV": 0.0, "absorption_of_a_small_sphere_in_water_um2_per_um3": {"400 to 700 nm": 26, "700 to 1350 nm": 5.1}, "mean_interband_ε2_from_800_to_2500_nm": 36}, "structure": {"cell": {"a": 4.497, "c": 10.227}, "sites": [["Ba", "2g", 0, 0.5, 0.2489], ["Pt", "1a", 0, 0, 0], ["Pt", "1b", 0.5, 0.5, 0], ["Pt", "2g", 0, 0.5, 0.6145], ["Ga", "1c", 0.5, 0.5, 0.5], ["Ga", "2g", 0, 0.5, 0.8782], ["Si", "1d", 0, 0, 0.5]], "relaxed_in": "r²SCAN", "starting_structure": "a calculated one from the Alexandria database"}, "ground_state": {"method": "r²SCAN", "program": "dft", "energy_above_hull_meV_per_atom": 86, "magnetic_order": "none"}, "notes_on_the_results": {"notes": ["The free electrons' plasma energy is 4.16 eV (4.9 across c and 2.1 along c). The plasmon is given for light polarised across c, where the crystal conducts best. That polarisation's ε₁ first rises through zero at 4.57 eV, but with an ε₂ of 5.3 that is too damped to count as a plasmon. The lowest zero that is sharp, or has little loss, is the plasmon at 12.11 eV.", "For light polarised across c, the ε₂ of the transitions between bands is already over 1 at 0.3 eV, the lowest energy that is looked at, so no onset is given. A clear window, in which it stays under 1 just above the plasmon, is looked for only where the plasmon lies under 5 eV.", "At 633 nm, by axis, ε is −7.5 + 16i across c and −14 + 13i along c. Depending on the polarisation, it reflects 61% across c and 72% along c, a contrast of 11 points.", "The absorption of a small sphere of it in water has no strong, clear peak between 0.5 and 5 eV, but rises to 61 μm² per μm³ by 5 eV. The sphere's plasmon needs ε₁ near −3.5 and a small ε₂.", "From 2.83 eV to 4.57 eV, ε₁ is negative for one polarisation and positive for another, and that is the widest of several such stretches. But to count as hyperbolic it has to be larger in size than ε₂ in both, and no such range is 0.05 eV wide. Within that stretch it comes nearest at 3.04 eV, where ε is −2.8 + 8.9i across c and 1.8 + 5.9i along c."]}, "run_times": {"this_property": ["r²SCAN single point with independent-particle optics (10 atoms, 294 k-points, 147-point k-mesh for the optics, 161 bands, k·p interpolation between the k-points): 2.5 min on 4 vCPUs (AMD EPYC)."]}}